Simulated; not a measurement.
{"title": "Dissociative adsorption, on bare TiN(100): AlMe₃ monomer dissociates at its bond to Me", "sort": "dissociative adsorption", "process": "Steps of this sort occur in chemical vapour and atomic layer deposition. These molecules and this surface are one of many combinations that were calculated for comparison, and need not be a working process.", "equation": "AlMe₃ → AlMe₂* + Me*", "notation": "A star marks what is bound to the surface. Me is methyl. AlMe₃ arrives as a monomer. Such compounds can form dimers or chains, and the energies leave out what it takes to part those.", "surface": "bare TiN(100)", "molecules": ["AlMe₃, trimethylaluminium (TMA)"], "series": [{"series": "on several surfaces: AlMe₃ monomer dissociates at its bond to Me", "what_changes": "the surface", "here": "bare TiN(100)"}, {"series": "on bare TiN(100): MMe₃ dissociates at its bond to Me", "what_changes": "the central atom M", "here": "Al (monomer)"}, {"series": "on bare TiN(100): AlL₃ dissociates at its bond to L", "what_changes": "the ligand L", "here": "Me (monomer)"}, {"series": "on bare TiN(100): a precursor of Al dissociates at its bond to Me", "what_changes": "the rest of the precursor", "here": "AlMe₃ monomer"}, {"series": "on bare TiN(100): AlMe₃ monomer loses one Me after another, the first as it arrives from the gas", "what_changes": "the number of ligands already lost", "here": 0}], "method": {"slab": "The slab was cut from the bulk crystal, with 4 atomic layers. The lowest 2 are held at the bulk's places. The cell has r²SCAN+rVV10's own lattice constants. For this record DFT relaxed all but the 52 held atoms of the slab's 104 (Ti₅₂N₅₂), in a periodic cell of 10.77 by 10.77 Å at 90° (1.16 nm²) that is 22.5 Å high.", "dft": "Plane-wave PAW DFT in our DFT code, with a cutoff of 510 eV (around which the plane waves fade out), a 3×3 mesh of k-points centred on Γ, Gaussian smearing of 0.2 eV and a dipole correction. Each gas is one molecule in a box, at the same cutoff. Structures were converged on r²SCAN+rVV10's own forces, to 0.03 eV/Å unless a doubt says otherwise, by our optimiser, in which a learned potential only chooses the next point. Each energy is then a single point with a search for lower electronic states, magnetic ones included. The values in rev-vdW-DF2 and RPBE are such single points on r²SCAN+rVV10's structures, and not those methods' own minima or saddles. RPBE has no dispersion term, so can put a state that dispersion binds, as it does a large adsorbed molecule, far too high.", "search": "Paths were searched with the potential PET-MAD (PET-MAD-S 1.6, learned from r²SCAN without spin), with D3(BJ) added. From 6 choices of reacting atoms it relaxed 209 poses with the bonds half made, tried to climb from 22 of them to saddles, and drove the bonds from 20 other starts, and found 20 paths, repeats included. The choices were of these sorts: with the molecule's Al brought to an N atom bonded to five Ti, and its C to a Ti atom bonded to five N; over one Ti atom; with the molecule's Al brought to a Ti atom bonded to five N, and its C to a Ti atom bonded to five N. A second learned potential made 142 further searches for saddles and relaxed 200 poses of the adsorbed gas. The path that is given began as the second potential's proposal. 8 of the lowest paths were then tried in DFT. The record gives one that runs downhill from the gas if there is one, and otherwise the lowest, preferring those without side reactions. Each saddle has a negative curvature in DFT, and was followed down on both sides. A lower path, or another reaction altogether, may exist. Any barrier between the gas and the path's start wasn't searched for in DFT.", "zero_point_terms": "They are harmonic, from the vibrations of 17 atoms at and around the reacting bonds, with all the others held. Each is for r²SCAN+rVV10's own states, and needn't suit a method whose value is between others. None is given for a value whose free molecule isn't wholly among those atoms.", "warnings": "The optimiser's points go through the program's interface for dynamics, which can warn of a trajectory's energy whenever the search jumps to an unrelated structure. A real change of electronic state at a given structure shows against its single point, and is then listed as a doubt."}, "known_errors": ["This sort of step missed our check against measurements. Against 10 barriers from the gas to the dissociation of H₂, CH₄ and NH₃ on elemental metals, derived from experiments, r²SCAN+rVV10 was off by 0.34 eV on average (55% of their mean size), and too low in 9. Of 24 differences over 0.3 eV between those cases, r²SCAN+rVV10 had the right sign in 24, and was off by 0.26 eV (35%) on average. Most of the references are for a rigid face, where ours relaxes. That of H₂ on Ru is on the way in from the gas, where ours is a later saddle. No precursor was checked.", "In 97 random steps of this kind, searched with one potential, a second search with twice the tries found a path more than 0.1 eV lower, or one with no barrier, in 16, where barriers averaged 0.9 eV. Three slower ones hadn't ended, and neither search can find a mechanism that wasn't among its routes.", "On our structures, mostly of non-metals, VASP's single points repeated 133 of r²SCAN+rVV10's barriers to 0.008 eV on average (1% of their mean size), and 159 reaction energies to 0.012 eV (1%). A finer k-mesh moved such values by under 0.01 eV on average (under 1%), and by 0.17 eV at most.", "Reactions weren't tested so.", "Energies are electronic ones, extrapolated to no smearing, with no zero-point, thermal or entropy terms and no spin–orbit coupling. They hold for this slab and coverage, and the slab's size wasn't varied for this case."], "doubts": ["Some of these results are doubtful; see the notes after them."], "reacting_bonds": {"site_and_mechanism": "with the molecule's Al brought to a Ti atom bonded to five N, and its C to a Ti atom bonded to five N", "bonds_to_break": ["Al105–C110"], "pairs_that_the_search_drew_together": ["Al105–Ti82", "C110–Ti86"]}, "outcome": "One saddle was found on the path.", "values": [{"quantity": "barrier", "definition": "The energy of the saddle less that of the path's start.", "eV": {"r²SCAN+rVV10": 1.56, "rev-vdW-DF2": 1.48, "RPBE": 1.46}, "agreement": "The slab's 2 methods with dispersion span 0.08 eV, or 5% of r²SCAN+rVV10's value.", "zero_point_term_to_add_eV": {"r²SCAN+rVV10": -0.05}}, {"quantity": "saddle's energy from the gas", "definition": "The energy of the saddle less that of the reactants apart. It's negative where the saddle lies below the gas's level.", "eV": {"rev-vdW-DF2": -0.31, "RPBE": 0.97}}, {"quantity": "reverse barrier", "definition": "The energy of the saddle less that of the path's end.", "eV": {"r²SCAN+rVV10": 0.01, "rev-vdW-DF2": 0.01, "RPBE": 0.01}, "agreement": "The slab's 2 methods with dispersion span 0.00 eV.", "zero_point_term_to_add_eV": {"r²SCAN+rVV10": -0.01}}, {"quantity": "adsorption energy", "definition": "The energy of the path's start less that of the reactants apart. It's negative where the gas binds, before it reacts. Only places near the reacting sites were searched.", "eV": {"r²SCAN+rVV10": -2.15, "rev-vdW-DF2": -1.79, "RPBE": -0.49}, "agreement": "The slab's 2 methods with dispersion agree on the sign, and span 0.36 eV, or 17% of r²SCAN+rVV10's value. RPBE, without dispersion, has the same sign as r²SCAN+rVV10."}, {"quantity": "reaction energy", "definition": "The energy of the path's end less that of the reactants apart. It's negative where the step releases energy. The product is the minimum in which this path ends, and may not be the lowest.", "eV": {"r²SCAN+rVV10": -0.6, "rev-vdW-DF2": -0.32, "RPBE": 0.96}, "agreement": "The slab's 2 methods with dispersion agree on the sign, and span 0.28 eV, or 47% of r²SCAN+rVV10's value. RPBE, without dispersion, has the opposite sign to r²SCAN+rVV10."}, {"quantity": "reaction energy to the lowest product found", "definition": "The same equation's energy, to the lowest product of a separate search over sites and conformers, which a learned potential proposed and DFT relaxed. No path to that product was calculated. This case's series take this value. Its route or site, before it relaxed: with the molecule's Al brought to a Ti atom bonded to five N, and its C to a Ti atom bonded to five N. In it Ti82 is bonded to N69, N95, N94, N104 and N103; Ti86 is bonded to N93, N99, N94, N95, C110 and N73; Al105 is bonded to N103, C114 and C106; C110 is bonded to H113, H112, H111 and Ti86.", "eV": {"rev-vdW-DF2": -0.63, "RPBE": 0.61}}], "notes": ["No rate is given, since the barrier or the vibrations that were calculated don't support one.", "rev-vdW-DF2's values are less sure, since the program warned of the path's start, the saddle and the path's end (density in vacuum).", "RPBE's values are less sure, since the program warned of the path's start, the saddle and the path's end (density in vacuum)."], "states": {"about": "All of these are r²SCAN+rVV10's, unless a key names another method. An atom's number is its place in the cell, and a bonded neighbour is any atom within about 1.3 times the sum of the covalent radii, which at a saddle can be a mere contact. Energies count from the surface before the step, with any arriving gas far away. An imaginary wavenumber is from DFT's curvature along a direction that the optimiser's model gave, so its size is a lower limit. Stiff vibrations are the harmonic ones above 1300 cm⁻¹, of the atoms around the reacting bonds alone. Where a molecule has no bound empty level, its LUMO is a state of its box. A d band's centre is taken from 10 eV below the Fermi level to 5 eV above. The dipole is the whole cell's, and is positive where its positive end is on top.", "in_order": [{"state": "the surface before the step", "is": "a minimum", "bonded_neighbours_Å": {"Ti82": "N69 2.00, N104 2.12, N95 2.12, N103 2.12, N94 2.12", "Ti86": "N73 2.00, N93 2.12, N94 2.12, N95 2.12, N99 2.12"}, "bader_charges_e": {"Ti82": 1.84, "Ti86": 1.84}, "work_function_eV": 2.79, "d_band_centres_from_the_fermi_level_eV": {"Ti82": 0.6, "Ti86": 0.6}, "dipole_e_Å": -0.14}, {"state": "the arriving gas", "is": "a molecule of AlC₃H₉", "lengths_Å": {"Al105–C110": 1.95}, "stiff_vibrations_per_cm": [1443, 1446, 3004, 3067, 3096], "bonded_neighbours_Å": {"Al105": "C106 1.95, C110 1.95, C114 1.95", "C110": "H111 1.09, H112 1.09, H113 1.10, Al105 1.95"}, "bader_charges_e": {"Al105": 2.35, "C110": -0.75}, "homo_lumo_gap_eV": {"r²SCAN+rVV10": 5.74}}, {"state": "the path's start", "is": "a minimum", "energy_eV": -2.15, "lengths_Å": {"Al105–C110": 2.02, "Al105–Ti82": 3.15, "C110–Ti86": 2.58}, "stiff_vibrations_per_cm": [1440, 1447, 2986, 3045, 3082], "bonded_neighbours_Å": {"Ti82": "N69 2.01, N104 2.06, N103 2.12, N95 2.13, N94 2.18", "Ti86": "N99 2.06, N73 2.07, N93 2.13, N95 2.13, N94 2.20, C110 2.58", "Al105": "N94 1.94, C106 1.98, C114 2.01, C110 2.02", "C110": "H112 1.09, H113 1.09, H111 1.10, Al105 2.02, Ti86 2.58"}, "bader_charges_e": {"Ti82": 1.84, "Ti86": 1.85, "Al105": 2.41, "C110": -0.76, "sum over the atoms from the gas": 0.03}, "work_function_eV": 3.07, "dipole_e_Å": -0.34, "other_bonds_since_the_reactants": "Ti80–C114 and N94–Al105 formed"}, {"state": "the saddle", "is": "a saddle", "lengths_Å": {"Al105–C110": 3.31, "Al105–Ti82": 2.54, "C110–Ti86": 2.19}, "imaginary_wavenumber_per_cm": 97, "stiff_vibrations_per_cm": [1426, 1433, 2956, 3021, 3058], "bonded_neighbours_Å": {"Ti82": "N104 2.01, N69 2.02, N95 2.04, N103 2.21, N94 2.26", "Ti86": "N99 2.07, N93 2.10, N95 2.17, N94 2.23, N73 2.26, C110 2.19", "Al105": "N94 1.94, N103 2.31, C114 1.96, C106 1.96", "C110": "H112 1.10, H113 1.10, H111 1.10, Ti86 2.19"}, "bader_charges_e": {"Ti82": 1.75, "Ti86": 1.95, "Al105": 2.37, "C110": -0.41, "sum over the atoms from the gas": 0.25}, "work_function_eV": 3.09, "dipole_e_Å": -0.36, "other_bonds_since_the_reactants": "N94–Al105 and N103–Al105 formed"}, {"state": "the path's end", "is": "a minimum", "energy_eV": -0.6, "lengths_Å": {"Al105–C110": 3.57, "Al105–Ti82": 2.51, "C110–Ti86": 2.17}, "stiff_vibrations_per_cm": [1427, 1430, 2971, 3037, 3058], "bonded_neighbours_Å": {"Ti82": "N95 2.01, N104 2.01, N69 2.02, N94 2.23, N103 2.25", "Ti86": "N99 2.08, N93 2.09, N95 2.18, N94 2.25, N73 2.27, C110 2.17", "Al105": "C114 1.96, C106 1.97, N94 2.03, N103 2.07", "C110": "H112 1.10, H113 1.10, H111 1.10, Ti86 2.17"}, "bader_charges_e": {"Ti82": 1.74, "Ti86": 1.94, "Al105": 2.38, "C110": -0.41, "sum over the atoms from the gas": 0.28}, "work_function_eV": 3.16, "dipole_e_Å": -0.4, "other_bonds_since_the_reactants": "N94–Al105 and N103–Al105 formed"}]}, "structures": {"about": "Positions in Å of the reacting groups and the atoms that hold them, with the vacuum along +z. The slab is periodic in its plane, so two bonded atoms may be printed a cell apart. The minima and saddles are r²SCAN+rVV10's.", "the path's start": "N69 9.95 4.14 10.24; N73 12.43 2.48 10.25; Ti80 10.77 -0.07 12.31; Ti82 9.92 4.20 12.26; Ti86 12.50 2.50 12.31; N93 12.86 0.40 12.38; N94 10.35 2.07 12.47; N95 12.02 4.57 12.37; N99 14.52 2.91 12.37; N103 7.86 3.73 12.36; N104 9.52 6.22 12.40; Al105 10.62 1.99 14.38; C106 9.32 3.21 15.24; H107 9.55 3.26 16.31; H108 8.26 2.92 15.15; H109 9.36 4.26 14.89; C110 12.45 2.67 14.88; H111 12.51 2.10 15.82; H112 12.37 3.73 15.16; H113 13.45 2.53 14.45; C114 10.44 0.07 14.95; H115 10.85 -0.83 14.47; H116 10.99 0.09 15.91; H117 9.40 -0.17 15.19", "the saddle": "N69 9.95 4.15 10.21; N73 12.42 2.49 10.26; Ti80 10.78 -0.04 12.26; Ti82 10.03 4.32 12.22; Ti86 12.49 2.48 12.52; N93 12.83 0.41 12.37; N94 10.30 2.10 12.55; N95 12.04 4.60 12.35; N99 14.51 2.90 12.38; N103 7.94 3.68 12.54; N104 9.54 6.26 12.37; Al105 9.36 2.76 14.12; C106 9.95 4.39 15.05; H107 10.44 4.02 15.96; H108 9.08 4.98 15.34; H109 10.68 5.06 14.59; C110 12.60 2.40 14.70; H111 11.78 1.88 15.21; H112 12.68 3.40 15.15; H113 13.51 1.85 14.98; C114 8.30 1.42 15.08; H115 8.98 0.72 15.58; H116 7.75 1.97 15.85; H117 7.56 0.82 14.55", "the path's end": "N69 9.95 4.15 10.21; N73 12.42 2.49 10.26; Ti80 10.78 -0.02 12.26; Ti82 10.07 4.32 12.22; Ti86 12.49 2.47 12.53; N93 12.83 0.41 12.37; N94 10.27 2.12 12.56; N95 12.05 4.60 12.35; N99 14.52 2.90 12.38; N103 7.94 3.67 12.57; N104 9.54 6.26 12.36; Al105 9.14 2.89 14.07; C106 9.92 4.42 15.04; H107 10.37 3.98 15.93; H108 9.12 5.09 15.35; H109 10.71 5.03 14.59; C110 12.62 2.40 14.70; H111 11.77 1.90 15.18; H112 12.69 3.41 15.14; H113 13.52 1.86 15.00; C114 8.22 1.48 15.06; H115 8.97 0.92 15.63; H116 7.56 1.98 15.78; H117 7.60 0.73 14.56"}, "notes_on_the_results": {"doubts": ["The program warned of the electronic state or energy of the lowest product (density in vacuum).", "The program warned of the lowest product in rev-vdW-DF2 (density in vacuum).", "The program warned of the lowest product in RPBE (density in vacuum).", "The program warned of the electronic state or energy of the path's start (density in vacuum).", "The program warned of the electronic state or energy of the saddle (density in vacuum).", "The program warned of the electronic state or energy of the path's end (density in vacuum)."]}, "run_times": ["search for the step's paths with the learned potential PET-MAD and D3(BJ) (117 atoms): 5,188 s on 16 vCPUs (AMD EPYC).", "first guesses at the step's saddles with the learned potential PET-MAD and D3(BJ) (117 atoms): 283 s on 16 vCPUs (Intel Xeon).", "searches for saddles and their ends with a learned potential, and not DFT, 3 runs (117 atoms): 35 to 232 s each on one shared H100.", "turning groups about their bonds, with no energies: 3 s on 4 vCPUs (AMD EPYC).", "relaxations with a learned potential, and not DFT, 2 runs (117 atoms): 30 to 45 s each on one shared H100.", "checks of the proposed structures with the learned potential PET-MAD and D3(BJ), 2 runs (117 atoms): 19 to 144 s each on 8 vCPUs (AMD EPYC, Intel Xeon).", "r²SCAN+rVV10 relaxation in our DFT code, with the learned potential PET-MAD choosing the steps, 6 runs (104 to 117 atoms): 151 to 914 s each on 16 vCPUs (AMD EPYC, Intel Xeon).", "r²SCAN+rVV10 single point in our DFT code, with a search for lower electronic states, 9 runs (104 to 117 atoms): 550 to 2,499 s each on 16 vCPUs (AMD EPYC, Intel Xeon).", "r²SCAN+rVV10 relaxation of a molecule in our DFT code, with the learned potential PET-MAD choosing the steps (13 atoms): 20 s on 8 vCPUs (AMD EPYC).", "r²SCAN+rVV10 single point of a molecule in our DFT code, with a search for lower electronic states (13 atoms): 33 s on 8 vCPUs (AMD EPYC).", "r²SCAN+rVV10 search for saddles and their ends in our DFT code, with the learned potential PET-MAD choosing the steps (117 atoms): 4,758 s on 16 vCPUs (AMD EPYC).", "search for the lowest product with the learned potential PET-MAD and D3(BJ) (117 atoms): 351 s on 16 vCPUs (AMD EPYC).", "rev-vdW-DF2 single point in our DFT code, with a search for lower electronic states (117 atoms): 325 s on 32 vCPUs (Intel Xeon).", "RPBE single point in our DFT code, with a search for lower electronic states (117 atoms): 535 s on 32 vCPUs (Intel Xeon).", "rev-vdW-DF2 single point of a molecule in our DFT code, with a search for lower electronic states (13 atoms): 16 s on 8 vCPUs (AMD EPYC).", "RPBE single point of a molecule in our DFT code, with a search for lower electronic states (13 atoms): 9 s on 8 vCPUs (AMD EPYC).", "rev-vdW-DF2 single point in our DFT code, with a search for lower electronic states (104 atoms): 488 s on 16 vCPUs (AMD EPYC).", "RPBE single point in our DFT code, with a search for lower electronic states (104 atoms): 362 s on 16 vCPUs (AMD EPYC).", "rev-vdW-DF2 single points on 3 structures in our DFT code, with a search for lower electronic states (117 atoms): 1,446 s on 16 vCPUs (AMD EPYC).", "RPBE single points on 3 structures in our DFT code, with a search for lower electronic states (117 atoms): 1,065 s on 16 vCPUs (AMD EPYC).", "r²SCAN+rVV10 force constants by finite differences in our DFT code, 4 runs (104 to 117 atoms): 3,154 to 4,015 s each on 16 vCPUs (AMD EPYC, Intel Xeon).", "r²SCAN+rVV10 force constants by finite differences in our DFT code (13 atoms): 132 s on 8 vCPUs (AMD EPYC)."]}